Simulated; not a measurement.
{"title": "Selective deposition: MoO₂Cl₂ [dichlorodioxomolybdenum] on a layer of the inhibitor MeSH [methanethiol] on amorphous Al₂O₃ with 7.2 OH per nm²", "layer": {"each_molecule_binds_by": "MeSH + OH* → CH₃S* + H₂O", "molecules_in_the_full_cell": 5, "molecules_per_nm2": 4.5, "note": "The layer is taken as given here, whether or not it would form and last at a process's temperature."}, "notation": "A star marks what is bound to the surface, and an inhibitor's group is written as its formula in square brackets.", "series": [{"series": "Selective deposition: MoO₂Cl₂ [dichlorodioxomolybdenum] on a layer of MeSH [methanethiol] on each surface", "what_changes": "the surface"}, {"series": "Selective deposition: each precursor on a layer of MeSH [methanethiol] on amorphous Al₂O₃ with 7.2 OH per nm²", "what_changes": "the precursor"}, {"series": "Selective deposition: MoO₂Cl₂ [dichlorodioxomolybdenum] on a layer of each inhibitor on amorphous Al₂O₃ with 7.2 OH per nm²", "what_changes": "the inhibitor"}], "method": {"slab": "The slab was cut from a glass that the learned potential PET-MAD-S 1.6 quenched from the melt, and that r²SCAN+rVV10 relaxed to zero stress. Its lower part is held, and carries three split water molecules. That potential placed the water, and annealed the slab, and r²SCAN+rVV10 then chose among several forms. Learned potentials proposed the layer's packing. For this record DFT relaxed all but the 52 held atoms of the slab's 126 (Al₃₆C₅H₂₄S₅O₅₆), in a periodic cell of 10.36 by 10.70 Å at 90° (1.11 nm²) that is 27.5 Å high. Those atoms and that height are the full layer's.", "dft": "Plane-wave PAW DFT, with a cutoff of 540 eV (around which the plane waves fade out), the Γ point alone, Gaussian smearing of 0.01 eV and a dipole correction. Each gas is one molecule in a box, at the same cutoff. Structures were converged on r²SCAN+rVV10's own forces, to 0.05 eV/Å, or at worst 0.1, unless a doubt says otherwise, by our optimiser, in which a learned potential only chooses the next point. Each energy is then a single point with a search for lower electronic states, magnetic ones included. The values in HSE06-D3(BJ), optB88-vdW and rev-vdW-DF2 are such single points on r²SCAN+rVV10's structures, and not those methods' own minima or saddles.", "search": "The structures were proposed by the potential PET-MAD (PET-MAD-S 1.6, learned from r²SCAN without spin), with D3(BJ) added. For binding, the whole precursor was dropped on the layer from up to 32 starts, and the lowest were briefly annealed with the layer. A reaction's own start counts as bound too, unless the potential's way in to it has a hump that would hinder it. A lower start behind such a hump is noted, or listed as a reaction if it binds by over 1.8 eV. Each search's energies count from the lowest, in DFT, of a few forms of the layer alone, among them any lower one that it had itself made. These reactions were searched, unless a note says otherwise: up to three sorts with the face itself, at the roomiest places that the layer leaves, and the likeliest of a few sorts of attack on the inhibitor. For each, the precursor was lowered into the layer from up to 32 starts, held with its bonds half made, and annealed. The lowest structures were climbed to saddles, or scanned along those bonds. Where the top was low, the precursor was also drawn back out by stages, to look for a higher point on its way in. DFT then converged the best path's top and its products, but didn't follow the path between them. A saddle has a negative curvature in DFT along the reacting bonds, and may have soft unstable motions besides. Where none was reached, the top is a structure that springs held, without the springs' energy, which can lie above or below the true saddle. Where the way in has a top too, the values are for the one whose free energy at 500 K is estimated to be higher, and each rate takes whichever is higher by its own method and temperature. A second learned potential also annealed some of the best structures, and its structure is used where DFT found that clearly lower. Where that had lowered a saddle much, its products were also relaxed from there, and are given if they're clearly lower. A lower pose or path, or another reaction altogether, may exist.", "states": "All of these are r²SCAN+rVV10's, unless a key names another method. An atom's number is its place in the cell, and a bonded neighbour is any atom within about 1.3 times the sum of the covalent radii, which at a saddle can be a mere contact. Energies count from the surface before the step, with any arriving gas far away. A slab's gap and edges are those of the whole thin slab at its k-points, surface states and underside included, so they aren't the material's own. The dipole is the whole cell's, and is positive where its positive end is on top. The room above a site is the mean distance to the inhibitors' nearest heavy atom from points 1.5, 3 and 4.5 Å above it, each counted up to 6 Å. Positions are those of the precursor and the atoms that hold it, with the vacuum along +z.", "rates": "Rates are by transition-state theory, from each named method's energies on r²SCAN+rVV10's structures, with a value for each temperature. The spread is the range of the methods' logarithms. rev-vdW-DF2 and optB88-vdW are close kin, so their agreement shows little. Gases are ideal, with their translation, rigid rotation, symmetry number and spin. Calculated vibrations are r²SCAN+rVV10's harmonic ones, of the whole molecule and of the surface's light atoms that it engages. A small imaginary one counts as real, and any under 50 cm⁻¹ is raised to that. Estimated vibrations come from a rule of ours, which turns a gas's rigid motions into soft vibrations and is fitted to calculated ones, so their prefactors are only typical ones. On 919 calculated states, most of them outside that fit, it misses the free energy's thermal part by 12% on average (about 13-fold in a rate at 280 °C), and by far more with bulky ligands, so it's shifted to match a like calculated state where there is one. Every site is taken to cover 0.2 nm², to match the calculated one, to ignore its neighbours and to trap each molecule that strikes it while it's empty. Desorption follows from that by detailed balance. “At once” marks a constant over kT/h, about 10¹³ s⁻¹, where this theory fails and no spread is given. A reaction's rate is how fast an unreacted site is converted for good, if that were its only reaction. A product can fall back until its by-product leaves, or until a further step uses it up, which is assumed to take a second. Only the time that a site spends unreacted is counted, so a rate can exceed that step's. The rate includes the wait for a molecule, so it can't exceed the collisions, and methods that all reach that limit may still differ on the barrier. Tunnelling, other conformers and a weakly bound molecule's free gliding are left out, so the spread isn't the whole error. These are single steps on an ideal face, and not rates of growth."}, "known_errors": ["This method's transition states missed our check against measurements: r²SCAN+rVV10 put 18 of 19, mostly of small molecules on silicon and metals, lower against the gas than experiments do, and was off by 0.38 eV on average (76% of their mean size, or 3.7 decades in a rate at 250 °C), and rev-vdW-DF2 by 0.30 eV (59%). A second check judged r²SCAN+rVV10's mean errors by pass marks that we fixed beforehand. Its measurements are mostly of small molecules, and its desorptions mostly of weakly bound ones, near 200 K. The 55 free-energy barriers to desorption from metals were 22% off, mostly too high, which passes, but is no better than guessing one value for all (rev-vdW-DF2 was 30% off, mostly too low, and misses). Without Au and Ag r²SCAN+rVV10's error is 32%, which would miss. The 31 on bare oxides and graphite were 18% off, which passes (rev-vdW-DF2 was 29% off, and misses). The 20 prefactors of desorption were 1.5 decades off, mostly too high, which only just passes, but is no better than guessing one value for all. The 16 free-energy barriers to a first reaction on metals were 26% off, mostly too low, which misses (rev-vdW-DF2 was 26% off, mostly too low, and misses). The 14 free-energy barriers to a layer's decomposition on metals were 51% off, mostly too high, which misses, and is no better than guessing one value for all (rev-vdW-DF2 was 50% off, and misses). The worst was four times too high, in a perfect layer that left its fragments no free site, and 3 more layers gave no value. The 10 chances that a precursor reacts at a collision were 4.2 decades off, too high in 8, which misses, and is no better than guessing one value for all (rev-vdW-DF2 was 4.0 decades off, too high in 8, and misses). About half of those references are our estimates from the dose that saturates a face, whereas the calculation is for its best site. The 12 chances that H₂ or CH₄ reacts at a collision with a metal were 1.6 decades off, too high in 12, which passes (rev-vdW-DF2 was 1.0 decades off, too high in 10, and passes). The 43 full layers' densities were 27% off, which misses. On metals the outcome was right for 42 of 43 molecules that react on heating, and 18 of 27 that leave whole, which misses. Another 5 of its slowest cases hadn't ended. No rate was checked for a precursor of Mo, Ru or Hf, on a native oxide, or for any precursor on a layer.", "The layer is one packing in a small periodic cell, on an ideal slab, and a missing molecule repeats in every cell. A real layer has a range of gaps, and boundaries and dirt, and can spread aside to make room. A co-reactant can also change it, as by hydrolysing a silane's remaining ligands. So these numbers don't say whether a real film grows. No barrier in a layer has been checked against a measurement.", "Forty cases on layers were searched again, from another seed and with twice the effort. In r²SCAN+rVV10, 76 bound states moved by 0.06 eV on average (5% of the binding), and three were lower by 0.2 to 0.9 eV. 126 reactions' tops moved by 0.15 eV (13% of their mean distance from the gas's level): 12 were lower by 0.2 to 1.3 eV, and 14 higher by 0.2 to 1.0. So the fastest rate at 250 °C moved over a hundredfold on 17 of 75 faces. Both searches share their potentials and their rules for sites, and can miss the same path.", "Outside the rates, energies are electronic ones, extrapolated to no smearing, with no zero-point, thermal or entropy terms and no spin–orbit coupling. They hold for this slab and coverage, and the slab's size wasn't varied for this case.", "These are calculated steps on ideal slabs, and no forecast of whether or where a film grows, even where the methods agree. A rule that we built on such steps called 22 of 50 published cases of selective deposition rightly (44%), where always saying “no selectivity” gets 25.", "The Al₂O₃ slab isn't in its lowest form. The values here count from the slab as it was prepared, unless they say otherwise."], "doubts": ["This is one patch of 1.1 nm² of one glass, whose sites differ from each other and from other patches'."], "on_the_full_layer": {"the_layer_alone": {"room_above_the_roomiest_site_Å": 3.1, "gap_eV": {"r²SCAN+rVV10": 2.97, "HSE06-D3(BJ)": 3.7}, "band_edges_from_the_vacuum_eV": {"r²SCAN+rVV10": {"highest_filled": -5.34, "lowest_empty": -2.37}, "HSE06-D3(BJ)": {"highest_filled": -5.88, "lowest_empty": -2.18}}, "dipole_e_Å": -0.43}, "binding": {"value": {"quantity": "adsorption energy of the whole precursor, which is negative where it binds", "eV": {"r²SCAN+rVV10": -1.14, "HSE06-D3(BJ)": -1.4, "optB88-vdW": -1.16, "rev-vdW-DF2": -0.98}, "agreement": "The slab's 4 methods with dispersion agree on the sign, and span 0.42 eV, or 37% of r²SCAN+rVV10's value."}, "held_by": "bonding of its Mo to an inhibitor's S and hydrogen bonding of its O to the face's H", "shortest_distances_Å": {"its O to the face's H": 1.64, "its Mo to an inhibitor's S": 2.57}, "height_of_its_Mo_above_the_undisturbed_layer's_highest_heavy_atom_Å": 0.0, "bader_charge_of_the_bound_molecule_e": -0.28, "changes_among_the_surface's_own_bonds": "O78–Al87 formed"}, "reactions": [{"sort": "exchange of its Cl with the face's O–H", "equation": "O–H* + MoO₂Cl₂ → O–MoO₂Cl* + HCl", "outcome": "DFT converged a saddle, which in the learned potential leads from the whole precursor to the products. On the way in between the inhibitors, the potential found no hump that lay above both its own top of the reaction and a level 1.1 eV under the gas.", "values": [{"quantity": "energy of the saddle, from the layer and the gas apart", "eV": {"r²SCAN+rVV10": 0.27, "HSE06-D3(BJ)": 0.23, "optB88-vdW": 0.27, "rev-vdW-DF2": 0.44}, "agreement": "The slab's 4 methods with dispersion agree on the sign, and span 0.21 eV, or 78% of r²SCAN+rVV10's value."}, {"quantity": "barrier, from the bound precursor to the saddle", "eV": {"r²SCAN+rVV10": 1.4, "HSE06-D3(BJ)": 1.63, "optB88-vdW": 1.43, "rev-vdW-DF2": 1.43}, "agreement": "The slab's 4 methods with dispersion span 0.23 eV, or 16% of r²SCAN+rVV10's value."}, {"quantity": "reaction energy with all the products on the surface, from the layer and the gas apart", "eV": {"r²SCAN+rVV10": -0.47, "HSE06-D3(BJ)": -0.64, "optB88-vdW": -0.47, "rev-vdW-DF2": -0.29}, "agreement": "The slab's 4 methods with dispersion agree on the sign, and span 0.35 eV, or 74% of r²SCAN+rVV10's value."}, {"quantity": "reaction energy with its last product in the gas, from the layer and the gas apart", "eV": {"r²SCAN+rVV10": -0.15, "HSE06-D3(BJ)": -0.31, "optB88-vdW": -0.12, "rev-vdW-DF2": 0.01}, "agreement": "The slab's 4 methods with dispersion lie on both sides of zero, and span 0.32 eV, or 213% of r²SCAN+rVV10's value."}], "states": [{"state": "the reaction's top", "energy_eV": 0.27, "lengths_Å": {"H99–Cl131": 1.6, "Mo127–O98": 1.95, "O98–H99": 1.16, "Mo127–Cl131": 3.21}, "height_of_its_Mo_above_the_undisturbed_layer's_highest_heavy_atom_Å": -1.1, "other_changes_among_the_surface's_own_bonds": "Al83–O98 parted", "bonded_neighbours_Å": {"O98": "H99 1.16, Al75 1.87, Mo127 1.95", "H99": "O98 1.16, Cl131 1.60", "Mo127": "O129 1.66, O128 1.79, O98 1.95, Cl130 2.30, S113 2.62", "Cl131": "H99 1.60"}, "bader_charges_e": {"O98": -1.3, "H99": 0.56, "Mo127": 2.54, "Cl131": -0.62}, "gap_eV": {"r²SCAN+rVV10": 0.57, "HSE06-D3(BJ)": 1.33}, "dipole_e_Å": -1.12}, {"state": "the products on the surface", "energy_eV": -0.47, "lengths_Å": {"H99–Cl131": 1.3, "Mo127–O98": 1.79, "O98–H99": 4.51, "Mo127–Cl131": 4.27}, "height_of_its_Mo_above_the_undisturbed_layer's_highest_heavy_atom_Å": -1.2, "other_changes_among_the_surface's_own_bonds": "O78–Al87 formed, and Al83–O98 parted", "bonded_neighbours_Å": {"O98": "Mo127 1.79, Al75 1.83", "H99": "Cl131 1.30", "Mo127": "O129 1.69, O98 1.79, O128 1.82, Cl130 2.33, S113 2.58", "Cl131": "H99 1.30"}, "bader_charges_e": {"O98": -1.17, "H99": 0.37, "Mo127": 2.57, "Cl131": -0.38}, "gap_eV": {"r²SCAN+rVV10": 1.3, "HSE06-D3(BJ)": 2.12}, "dipole_e_Å": -0.89}, {"state": "the surface without what leaves", "energy_eV": -0.15, "lengths_Å": {"Mo127–O98": 1.8}, "height_of_its_Mo_above_the_undisturbed_layer's_highest_heavy_atom_Å": -1.2, "other_changes_among_the_surface's_own_bonds": "O78–Al87 formed, and Al83–O98 parted", "bonded_neighbours_Å": {"O98": "Mo127 1.80, Al75 1.82", "Mo127": "O129 1.68, O98 1.80, O128 1.83, Cl130 2.34, S113 2.59"}, "bader_charges_e": {"O98": -1.18, "Mo127": 2.57}, "gap_eV": {"r²SCAN+rVV10": 1.43, "HSE06-D3(BJ)": 2.25}, "dipole_e_Å": -0.73}]}, {"sort": "an attack at the S that anchors the inhibitor, with a ligand going to the face's Al", "equation": "[CH₃S]* + MoO₂Cl₂ → Cl* + [CH₃S]MoO₂Cl", "outcome": "DFT converged a saddle, which in the learned potential leads from the whole precursor to the products. On the way in between the inhibitors, the potential found no hump that lay above both its own top of the reaction and a level 1.1 eV under the gas.", "doubts": ["Some of these results are doubtful; see the notes after them."], "values": [{"quantity": "energy of the saddle, from the layer and the gas apart", "eV": {"r²SCAN+rVV10": -0.33, "HSE06-D3(BJ)": -0.47, "optB88-vdW": -0.43, "rev-vdW-DF2": -0.26}, "agreement": "The slab's 4 methods with dispersion agree on the sign, and span 0.21 eV, or 64% of r²SCAN+rVV10's value."}, {"quantity": "barrier, from the bound precursor to the saddle", "eV": {"r²SCAN+rVV10": 0.81, "HSE06-D3(BJ)": 0.93, "optB88-vdW": 0.72, "rev-vdW-DF2": 0.72}, "agreement": "The slab's 4 methods with dispersion span 0.21 eV, or 26% of r²SCAN+rVV10's value."}, {"quantity": "reaction energy with all the products on the surface, from the layer and the gas apart", "eV": {"r²SCAN+rVV10": -1.06, "HSE06-D3(BJ)": -1.13, "optB88-vdW": -1.07, "rev-vdW-DF2": -0.92}, "agreement": "The slab's 4 methods with dispersion agree on the sign, and span 0.21 eV, or 20% of r²SCAN+rVV10's value."}, {"quantity": "reaction energy with its last product in the gas, from the layer and the gas apart", "eV": {"r²SCAN+rVV10": -0.32, "HSE06-D3(BJ)": -0.27, "optB88-vdW": -0.29, "rev-vdW-DF2": -0.31}, "agreement": "The slab's 4 methods with dispersion agree on the sign, and span 0.05 eV, or 16% of r²SCAN+rVV10's value."}], "states": [{"state": "the reaction's top", "energy_eV": -0.33, "lengths_Å": {"Mo127–S113": 2.39, "Cl130–Al87": 2.31, "Mo127–Cl130": 2.65, "S113–Al87": 2.87}, "height_of_its_Mo_above_the_undisturbed_layer's_highest_heavy_atom_Å": -0.1, "bonded_neighbours_Å": {"Al87": "O88 1.76, O71 1.79, O81 1.82, Cl130 2.31, S113 2.87", "S113": "C112 1.81, Mo127 2.39, Al87 2.87", "Mo127": "O129 1.69, O128 1.71, Cl131 2.29, Cl130 2.65, S113 2.39", "Cl130": "Al87 2.31, Mo127 2.65"}, "bader_charges_e": {"Al87": 2.56, "S113": -0.47, "Mo127": 2.37, "Cl130": -0.73}, "gap_eV": {"r²SCAN+rVV10": 1.14, "HSE06-D3(BJ)": 1.86}, "dipole_e_Å": -0.52}, {"state": "the products on the surface", "energy_eV": -1.06, "lengths_Å": {"Mo127–S113": 2.32, "Cl130–Al87": 2.13, "Mo127–Cl130": 3.8, "S113–Al87": 3.9}, "height_of_its_Mo_above_the_undisturbed_layer's_highest_heavy_atom_Å": 1.0, "bonded_neighbours_Å": {"Al87": "O88 1.76, O71 1.79, O81 1.81, Cl130 2.13", "S113": "C112 1.82, Mo127 2.32", "Mo127": "O129 1.68, O128 1.72, Cl131 2.28, S113 2.32, S103 3.00", "Cl130": "Al87 2.13"}, "bader_charges_e": {"Al87": 2.56, "S113": -0.35, "Mo127": 2.36, "Cl130": -0.83}, "gap_eV": {"r²SCAN+rVV10": 2.7, "HSE06-D3(BJ)": 3.48}, "dipole_e_Å": -0.86}, {"state": "the surface without what leaves", "energy_eV": -0.32, "lengths_Å": {"Cl130–Al87": 2.13}, "bonded_neighbours_Å": {"Al87": "O88 1.74, O71 1.79, O81 1.82, Cl130 2.13", "Cl130": "Al87 2.13"}, "bader_charges_e": {"Al87": 2.56, "Cl130": -0.85}, "gap_eV": {"r²SCAN+rVV10": 2.94, "HSE06-D3(BJ)": 3.67}, "dipole_e_Å": -0.56}], "positions_Å": {"the reaction's top": "O71 8.61 6.60 15.95; O81 6.10 4.79 14.94; Al87 7.50 5.20 16.03; O88 8.63 3.98 15.47; C112 8.79 5.64 19.43; S113 8.22 4.14 18.60; Mo127 5.88 3.76 18.93; O128 5.40 2.92 17.52; O129 4.63 4.61 19.68; Cl130 5.97 6.03 17.56; Cl131 6.23 2.08 20.45"}, "notes_on_the_results": {"doubts": ["Its saddle is so flat that the precursor's and the reacting atoms' vibrations show no unstable mode, so it may be only a shoulder."]}}], "rates": {"celsius": [250, 400, 550], "gas_pressure_Pa": 10, "log10_collisions_with_a_site_per_second": [4.2, 4.2, 4.1], "the_whole_molecule": {"vibrations": "estimated", "entropy_of_adsorption_J_per_mol_K_at_400_C_and_1_bar": -179, "desorption": {"log10_prefactor_per_second_at_400_C": 17.3, "arrhenius_activation_energy_eV_at_400_C": {"r²SCAN+rVV10": 0.99, "rev-vdW-DF2": 0.84, "optB88-vdW": 1.01, "HSE06-D3(BJ)": 1.25}, "log10_rate_constant_per_second": {"r²SCAN+rVV10": [7.7, 9.9, 11.2], "rev-vdW-DF2": [9.2, 11.0, 12.1], "optB88-vdW": [7.5, 9.7, 11.1], "HSE06-D3(BJ)": [5.2, 7.9, 9.6], "spread": [4.0, 3.1, 2.5]}}, "log10_share_of_sites_taken_if_it_did_not_react": {"r²SCAN+rVV10": [-3.5, -5.7, -7.1], "rev-vdW-DF2": [-5.0, -6.9, -8.0], "optB88-vdW": [-3.3, -5.6, -7.0], "HSE06-D3(BJ)": [-1.0, -3.7, -5.5], "spread": [4.0, 3.2, 2.5]}}, "reactions": [{"equation": "O–H* + MoO₂Cl₂ → O–MoO₂Cl* + HCl", "vibrations": "estimated", "over_its_transition_state_from_the_bound_molecule": {"log10_prefactor_per_second_at_400_C": 13.2, "log10_rate_constant_per_second": {"r²SCAN+rVV10": [-0.3, 2.7, 4.6], "rev-vdW-DF2": [-0.5, 2.5, 4.5], "optB88-vdW": [-0.6, 2.5, 4.5], "HSE06-D3(BJ)": [-2.5, 1.0, 3.2], "spread": [2.2, 1.7, 1.4]}}, "log10_rate_per_site_per_second_if_it_were_the_only_reaction": {"r²SCAN+rVV10": [-3.8, -3.0, -2.5], "rev-vdW-DF2": [-5.5, -4.3, -3.6], "optB88-vdW": [-3.9, -3.1, -2.5], "HSE06-D3(BJ)": [-3.5, -2.7, -2.2], "spread": [2.0, 1.6, 1.4]}}, {"equation": "[CH₃S]* + MoO₂Cl₂ → Cl* + [CH₃S]MoO₂Cl, where the inhibitor's group is in square brackets", "vibrations": "estimated", "over_its_transition_state_from_the_bound_molecule": {"log10_prefactor_per_second_at_400_C": 13.2, "arrhenius_activation_energy_eV_at_400_C": {"r²SCAN+rVV10": 0.87, "rev-vdW-DF2": 0.78, "optB88-vdW": 0.78, "HSE06-D3(BJ)": 0.99}, "log10_rate_constant_per_second": {"r²SCAN+rVV10": [4.9, 6.7, 7.9], "rev-vdW-DF2": [5.7, 7.4, 8.5], "optB88-vdW": [5.7, 7.4, 8.5], "HSE06-D3(BJ)": [3.7, 5.8, 7.2], "spread": [2.0, 1.6, 1.3]}}, "log10_reverse_rate_constant_per_second": {"r²SCAN+rVV10": [5.6, 7.3, 8.4], "rev-vdW-DF2": [6.3, 7.8, 8.8], "optB88-vdW": [6.6, 8.0, 9.0], "HSE06-D3(BJ)": [6.3, 7.9, 8.8], "spread": [1.0, 0.7, 0.6]}, "desorption_of_its_by_product": {"log10_rate_constant_per_second": {"r²SCAN+rVV10": [12.3, "at once", "at once"], "rev-vdW-DF2": ["at once", "at once", "at once"], "optB88-vdW": [11.9, "at once", "at once"], "HSE06-D3(BJ)": [11.2, 12.8, "at once"]}}, "log10_chance_that_a_colliding_molecule_reacts_before_it_leaves": {"r²SCAN+rVV10": [-2.8, -3.1, -3.3], "rev-vdW-DF2": [-3.5, -3.6, -3.7], "optB88-vdW": [-1.8, -2.3, -2.6], "HSE06-D3(BJ)": [-1.5, -2.1, -2.4], "spread": [2.0, 1.5, 1.3]}, "log10_rate_per_site_per_second_if_it_were_the_only_reaction": {"r²SCAN+rVV10": [1.4, 1.0, 0.8], "rev-vdW-DF2": [0.8, 0.5, 0.4], "optB88-vdW": [2.4, 1.8, 1.5], "HSE06-D3(BJ)": [2.7, 2.1, 1.7], "spread": [1.9, 1.6, 1.3]}}]}}, "on_the_layer_with_one_molecule_missing": {"the_layer_alone": {"room_above_the_roomiest_site_Å": 3.8, "gap_eV": {"r²SCAN+rVV10": 2.82, "HSE06-D3(BJ)": 3.55}, "band_edges_from_the_vacuum_eV": {"r²SCAN+rVV10": {"highest_filled": -5.39, "lowest_empty": -2.57}, "HSE06-D3(BJ)": {"highest_filled": -5.93, "lowest_empty": -2.38}}, "dipole_e_Å": -0.55}, "binding": {"value": {"quantity": "adsorption energy of the whole precursor, which is negative where it binds", "eV": {"r²SCAN+rVV10": -1.36, "HSE06-D3(BJ)": -1.63, "optB88-vdW": -1.37, "rev-vdW-DF2": -1.2}, "agreement": "The slab's 4 methods with dispersion agree on the sign, and span 0.43 eV, or 32% of r²SCAN+rVV10's value."}, "held_by": "bonding of its Mo to an inhibitor's S and hydrogen bonding of its O to the face's H", "shortest_distances_Å": {"its O to the face's H": 1.62, "its Mo to an inhibitor's S": 2.55}, "height_of_its_Mo_above_the_undisturbed_layer's_highest_heavy_atom_Å": -0.3, "bader_charge_of_the_bound_molecule_e": -0.31, "changes_among_the_surface's_own_bonds": "O78–Al88 formed"}, "reactions": [{"sort": "exchange of its Cl with the face's O–H", "equation": "O–H* + MoO₂Cl₂ → O–MoO₂Cl* + HCl", "outcome": "DFT converged a saddle. On the way in between the inhibitors, the potential found no hump that lay above both its own top of the reaction and a level 1.1 eV under the gas.", "doubts": ["Some of these results are doubtful; see the notes after them."], "values": [{"quantity": "energy of the saddle, from the layer and the gas apart", "eV": {"r²SCAN+rVV10": -0.05, "HSE06-D3(BJ)": -0.11, "optB88-vdW": -0.02, "rev-vdW-DF2": 0.14}, "agreement": "The slab's 4 methods with dispersion disagree on the sign, and span 0.25 eV, about a value near zero."}, {"quantity": "barrier, from the bound precursor to the saddle", "eV": {"r²SCAN+rVV10": 1.31, "HSE06-D3(BJ)": 1.53, "optB88-vdW": 1.35, "rev-vdW-DF2": 1.34}, "agreement": "The slab's 4 methods with dispersion span 0.22 eV, or 17% of r²SCAN+rVV10's value."}, {"quantity": "reaction energy with all the products on the surface, from the layer and the gas apart", "eV": {"r²SCAN+rVV10": -0.85, "HSE06-D3(BJ)": -1.03, "optB88-vdW": -0.86, "rev-vdW-DF2": -0.67}, "agreement": "The slab's 4 methods with dispersion agree on the sign, and span 0.36 eV, or 42% of r²SCAN+rVV10's value."}, {"quantity": "reaction energy with its last product in the gas, from the layer and the gas apart", "eV": {"r²SCAN+rVV10": -0.36, "HSE06-D3(BJ)": -0.51, "optB88-vdW": -0.33, "rev-vdW-DF2": -0.2}, "agreement": "The slab's 4 methods with dispersion agree on the sign, and span 0.31 eV, or 86% of r²SCAN+rVV10's value."}], "states": [{"state": "the reaction's top", "energy_eV": -0.05, "lengths_Å": {"H100–Cl127": 1.76, "Mo124–O99": 2.0, "O99–H100": 1.06, "Mo124–Cl127": 3.25}, "height_of_its_Mo_above_the_undisturbed_layer's_highest_heavy_atom_Å": -1.2, "other_changes_among_the_surface's_own_bonds": "O78–Al88 formed, and Al84–O99 parted", "bonded_neighbours_Å": {"O99": "H100 1.06, Al75 1.83, Mo124 2.00", "H100": "O99 1.06", "Mo124": "O125 1.66, O126 1.81, O99 2.00, Cl128 2.28, S115 2.60", "Cl127": "none"}, "bader_charges_e": {"O99": -1.35, "H100": 0.61, "Mo124": 2.51, "Cl127": -0.66}, "gap_eV": {"r²SCAN+rVV10": 0.63, "HSE06-D3(BJ)": 1.28}, "dipole_e_Å": -1.19}, {"state": "the products on the surface", "energy_eV": -0.85, "lengths_Å": {"H100–Cl127": 1.33, "Mo124–O99": 1.79, "O99–H100": 5.04, "Mo124–Cl127": 7.07}, "height_of_its_Mo_above_the_undisturbed_layer's_highest_heavy_atom_Å": -1.2, "other_changes_among_the_surface's_own_bonds": "O78–Al88 formed, and Al84–O99 parted", "bonded_neighbours_Å": {"O99": "Mo124 1.79, Al75 1.82", "H100": "Cl127 1.33", "Mo124": "O125 1.68, O99 1.79, O126 1.84, Cl128 2.33, S115 2.59", "Cl127": "H100 1.33"}, "bader_charges_e": {"O99": -1.18, "H100": 0.35, "Mo124": 2.57, "Cl127": -0.4}, "gap_eV": {"r²SCAN+rVV10": 1.34, "HSE06-D3(BJ)": 2.16}, "dipole_e_Å": -0.81}, {"state": "the surface without what leaves", "energy_eV": -0.36, "lengths_Å": {"Mo124–O99": 1.79}, "height_of_its_Mo_above_the_undisturbed_layer's_highest_heavy_atom_Å": -1.2, "other_changes_among_the_surface's_own_bonds": "O78–Al88 formed, and Al84–O99 parted", "bonded_neighbours_Å": {"O99": "Mo124 1.79, Al75 1.82", "Mo124": "O125 1.68, O99 1.79, O126 1.84, Cl128 2.33, S115 2.60"}, "bader_charges_e": {"O99": -1.18, "Mo124": 2.57}, "gap_eV": {"r²SCAN+rVV10": 1.39, "HSE06-D3(BJ)": 2.21}, "dipole_e_Å": -0.79}], "notes_on_the_results": {"doubts": ["Its saddle wasn't followed down to the reactants and the products."]}}, {"sort": "an attack at the S that anchors the inhibitor, with a ligand going to the face's Al", "equation": "[CH₃S]* + MoO₂Cl₂ → Cl* + [CH₃S]MoO₂Cl", "outcome": "DFT converged a saddle, which in the learned potential leads from the whole precursor to the products. On the way in between the inhibitors, the potential found no hump that lay above both its own top of the reaction and a level 1.1 eV under the gas.", "values": [{"quantity": "energy of the saddle, from the layer and the gas apart", "eV": {"r²SCAN+rVV10": -0.39, "HSE06-D3(BJ)": -0.54, "optB88-vdW": -0.43, "rev-vdW-DF2": -0.3}, "agreement": "The slab's 4 methods with dispersion agree on the sign, and span 0.24 eV, or 62% of r²SCAN+rVV10's value."}, {"quantity": "barrier, from the bound precursor to the saddle", "eV": {"r²SCAN+rVV10": 0.98, "HSE06-D3(BJ)": 1.09, "optB88-vdW": 0.94, "rev-vdW-DF2": 0.9}, "agreement": "The slab's 4 methods with dispersion span 0.19 eV, or 19% of r²SCAN+rVV10's value."}, {"quantity": "reaction energy with all the products on the surface, from the layer and the gas apart", "eV": {"r²SCAN+rVV10": -1.14, "HSE06-D3(BJ)": -1.26, "optB88-vdW": -1.24, "rev-vdW-DF2": -1.05}, "agreement": "The slab's 4 methods with dispersion agree on the sign, and span 0.21 eV, or 18% of r²SCAN+rVV10's value."}, {"quantity": "reaction energy with its last product in the gas, from the layer and the gas apart", "eV": {"r²SCAN+rVV10": -0.33, "HSE06-D3(BJ)": -0.25, "optB88-vdW": -0.28, "rev-vdW-DF2": -0.31}, "agreement": "The slab's 4 methods with dispersion agree on the sign, and span 0.08 eV, or 24% of r²SCAN+rVV10's value."}], "states": [{"state": "the reaction's top", "energy_eV": -0.39, "lengths_Å": {"Mo124–S120": 2.45, "Cl127–Al84": 2.73, "Mo124–Cl127": 2.54, "S120–Al84": 2.42}, "height_of_its_Mo_above_the_undisturbed_layer's_highest_heavy_atom_Å": 0.5, "bonded_neighbours_Å": {"Al84": "O77 1.78, O86 1.79, O99 1.80, S120 2.42, Cl127 2.73", "S120": "C119 1.81, Al84 2.42, Mo124 2.45", "Mo124": "O126 1.68, O125 1.69, Cl128 2.29, Cl127 2.54, S120 2.45", "Cl127": "Mo124 2.54, Al84 2.73"}, "bader_charges_e": {"Al84": 2.55, "S120": -0.64, "Mo124": 2.41, "Cl127": -0.67}, "gap_eV": {"r²SCAN+rVV10": 1.41, "HSE06-D3(BJ)": 2.3}, "dipole_e_Å": -0.79}, {"state": "the products on the surface", "energy_eV": -1.14, "lengths_Å": {"Mo124–S120": 2.28, "Cl127–Al84": 2.16, "Mo124–Cl127": 4.14, "S120–Al84": 4.34}, "height_of_its_Mo_above_the_undisturbed_layer's_highest_heavy_atom_Å": 0.3, "bonded_neighbours_Å": {"Al84": "O77 1.75, O86 1.77, O99 1.79, Cl127 2.16", "S120": "C119 1.82, Mo124 2.28", "Mo124": "O125 1.69, O126 1.70, Cl128 2.26, S120 2.28", "Cl127": "Al84 2.16"}, "bader_charges_e": {"Al84": 2.56, "S120": -0.31, "Mo124": 2.33, "Cl127": -0.82}, "gap_eV": {"r²SCAN+rVV10": 1.57, "HSE06-D3(BJ)": 2.32}, "dipole_e_Å": -0.65}, {"state": "the surface without what leaves", "energy_eV": -0.33, "lengths_Å": {"Cl127–Al84": 2.15}, "bonded_neighbours_Å": {"Al84": "O77 1.75, O86 1.76, O99 1.80, Cl127 2.15", "Cl127": "Al84 2.15"}, "bader_charges_e": {"Al84": 2.56, "Cl127": -0.82}, "gap_eV": {"r²SCAN+rVV10": 2.86, "HSE06-D3(BJ)": 3.59}, "dipole_e_Å": -0.61}], "positions_Å": {"the reaction's top": "O77 9.41 11.56 15.03; Al84 8.12 10.69 15.89; O86 6.81 10.19 14.78; O99 7.90 12.26 16.75; C119 5.82 8.65 18.00; S120 7.53 9.01 17.53; Mo124 8.74 9.66 19.55; O125 7.83 8.52 20.40; O126 8.05 11.16 19.87; Cl127 10.20 9.92 17.48; Cl128 10.76 9.54 20.63"}}], "rates": {"celsius": [250, 400, 550], "gas_pressure_Pa": 10, "log10_collisions_with_a_site_per_second": [4.2, 4.2, 4.1], "the_whole_molecule": {"vibrations": "estimated", "entropy_of_adsorption_J_per_mol_K_at_400_C_and_1_bar": -214, "desorption": {"log10_prefactor_per_second_at_400_C": 19.1, "arrhenius_activation_energy_eV_at_400_C": {"r²SCAN+rVV10": 1.36, "rev-vdW-DF2": 1.2, "optB88-vdW": 1.37, "HSE06-D3(BJ)": 1.63}, "log10_rate_constant_per_second": {"r²SCAN+rVV10": [6.0, 8.9, 10.7], "rev-vdW-DF2": [7.5, 10.1, 11.7], "optB88-vdW": [5.8, 8.8, 10.7], "HSE06-D3(BJ)": [3.4, 6.9, 9.1], "spread": [4.1, 3.2, 2.6]}}, "log10_share_of_sites_taken_if_it_did_not_react": {"r²SCAN+rVV10": [-1.8, -4.7, -6.6], "rev-vdW-DF2": [-3.3, -5.9, -7.6], "optB88-vdW": [-1.6, -4.7, -6.6], "HSE06-D3(BJ)": [-0.1, -2.7, -5.0], "spread": [3.2, 3.2, 2.6]}}, "reactions": [{"equation": "O–H* + MoO₂Cl₂ → O–MoO₂Cl* + HCl", "vibrations": "calculated and estimated", "over_its_transition_state_from_the_bound_molecule": {"log10_prefactor_per_second_at_400_C": 13.2, "log10_rate_constant_per_second": {"r²SCAN+rVV10": [0.1, 3.0, 4.9], "rev-vdW-DF2": [-0.2, 2.8, 4.7], "optB88-vdW": [-0.4, 2.6, 4.6], "HSE06-D3(BJ)": [-2.0, 1.4, 3.5], "spread": [2.1, 1.6, 1.4]}}, "log10_rate_per_site_per_second_if_it_were_the_only_reaction": {"r²SCAN+rVV10": [-1.7, -1.8, -1.8], "rev-vdW-DF2": [-3.5, -3.2, -2.9], "optB88-vdW": [-2.0, -2.0, -2.0], "HSE06-D3(BJ)": [-2.1, -1.4, -1.4], "spread": [1.8, 1.8, 1.5]}}, {"equation": "[CH₃S]* + MoO₂Cl₂ → Cl* + [CH₃S]MoO₂Cl, where the inhibitor's group is in square brackets", "vibrations": "calculated and estimated", "over_its_transition_state_from_the_bound_molecule": {"log10_prefactor_per_second_at_400_C": 13.7, "arrhenius_activation_energy_eV_at_400_C": {"r²SCAN+rVV10": 1.12, "rev-vdW-DF2": 1.05, "optB88-vdW": 1.09, "HSE06-D3(BJ)": 1.23}, "log10_rate_constant_per_second": {"r²SCAN+rVV10": [2.9, 5.3, 6.9], "rev-vdW-DF2": [3.6, 5.9, 7.3], "optB88-vdW": [3.3, 5.6, 7.1], "HSE06-D3(BJ)": [1.8, 4.5, 6.2], "spread": [1.8, 1.4, 1.1]}}, "log10_reverse_rate_constant_per_second": {"r²SCAN+rVV10": [5.4, 7.1, 8.3], "rev-vdW-DF2": [5.4, 7.1, 8.3], "optB88-vdW": [4.8, 6.7, 7.9], "HSE06-D3(BJ)": [5.7, 7.4, 8.5], "spread": [0.9, 0.7, 0.6]}, "desorption_of_its_by_product": {"log10_rate_constant_per_second": {"r²SCAN+rVV10": [12.4, "at once", "at once"], "rev-vdW-DF2": ["at once", "at once", "at once"], "optB88-vdW": [10.9, 12.9, "at once"], "HSE06-D3(BJ)": [10.5, 12.5, "at once"]}}, "log10_chance_that_a_colliding_molecule_reacts_before_it_leaves": {"r²SCAN+rVV10": [-3.0, -3.6, -3.9], "rev-vdW-DF2": [-3.9, -4.2, -4.4], "optB88-vdW": [-2.6, -3.2, -3.6], "HSE06-D3(BJ)": [-1.5, -2.4, -2.9], "spread": [2.4, 1.8, 1.5]}, "log10_rate_per_site_per_second_if_it_were_the_only_reaction": {"r²SCAN+rVV10": [1.2, 0.6, 0.2], "rev-vdW-DF2": [0.4, -0.1, -0.3], "optB88-vdW": [1.6, 0.9, 0.5], "HSE06-D3(BJ)": [1.8, 1.8, 1.2], "spread": [1.4, 1.9, 1.5]}}]}}, "run_times": ["annealing of the layer with the learned potential PET-MAD and D3(BJ), 2 runs (123 to 126 atoms): 249 to 336 s each on 16 vCPUs (AMD EPYC, Intel Xeon).", "search for the precursor's poses on the layer with the learned potential PET-MAD and D3(BJ), 2 runs (128 to 131 atoms): 1,065 to 1,307 s each on 16 vCPUs (AMD EPYC).", "search for the precursor's reaction in the layer with the learned potential PET-MAD and D3(BJ), 4 runs (128 to 131 atoms): 1,366 to 3,620 s each on 16 vCPUs (AMD EPYC, Intel Xeon).", "r²SCAN+rVV10 relaxation of a molecule in the DFT code, with the learned potential PET-MAD choosing the steps, 4 runs (2 to 9 atoms): 15 to 277 s each on 8 vCPUs (AMD EPYC, Intel Xeon).", "r²SCAN+rVV10 single point of a molecule in the DFT code, with a search for lower electronic states, 4 runs (2 to 9 atoms): 16 to 183 s each on 8 vCPUs (AMD EPYC, Intel Xeon).", "r²SCAN+rVV10 relaxation, with the learned potential PET-MAD choosing the steps, 22 runs (119 to 131 atoms): 18 to 962 s each on 16 vCPUs (AMD EPYC, Intel Xeon).", "anneals by molecular dynamics, and relaxations with a learned potential, and not DFT, 6 runs (128 to 131 atoms): 121 to 169 s each on one shared H100.", "r²SCAN+rVV10 single point, with a search for lower electronic states, 16 runs (119 to 131 atoms): 46 to 208 s each on 16 vCPUs (AMD EPYC, Intel Xeon).", "r²SCAN+rVV10 search for a saddle in the DFT code, with the learned potential PET-MAD choosing the steps, 6 runs (128 to 131 atoms): 61 to 189 s each on 16 vCPUs (AMD EPYC).", "rev-vdW-DF2 single point, with a search for lower electronic states, 2 runs (123 to 126 atoms): 41 to 101 s each on 16 vCPUs (AMD EPYC, Intel Xeon).", "optB88-vdW single point, with a search for lower electronic states, 2 runs (123 to 126 atoms): 35 to 78 s each on 16 vCPUs (AMD EPYC, Intel Xeon).", "HSE06-D3(BJ) single point, with a search for lower electronic states, 2 runs (123 to 126 atoms): 117 to 251 s each on 16 vCPUs (AMD EPYC, Intel Xeon).", "rev-vdW-DF2 single point of a molecule in the DFT code, with a search for lower electronic states, 4 runs (2 to 9 atoms): 15 to 41 s each on 8 vCPUs (AMD EPYC).", "optB88-vdW single point of a molecule in the DFT code, with a search for lower electronic states, 4 runs (2 to 9 atoms): 11 to 43 s each on 8 vCPUs (AMD EPYC).", "HSE06-D3(BJ) single point of a molecule in the DFT code, with a search for lower electronic states, 4 runs (2 to 9 atoms): 14 to 57 s each on 8 vCPUs (AMD EPYC).", "rev-vdW-DF2 single points on 7 structures in the DFT code, with a search for lower electronic states, 2 runs (128 to 131 atoms): 681 to 694 s each on 16 vCPUs (Intel Xeon).", "optB88-vdW single points on 7 structures in the DFT code, with a search for lower electronic states, 2 runs (128 to 131 atoms): 265 to 287 s each on 16 vCPUs (AMD EPYC).", "HSE06-D3(BJ) single points on 7 structures in the DFT code, with a search for lower electronic states, 2 runs (128 to 131 atoms): 3,090 to 4,450 s each on 16 vCPUs (Intel Xeon).", "r²SCAN+rVV10 force constants by finite differences in the DFT code, 6 runs (123 to 131 atoms): 196 to 1,000 s each on 16 vCPUs (AMD EPYC, Intel Xeon).", "r²SCAN+rVV10 force constants by finite differences in the DFT code (5 atoms): 143 s on 8 vCPUs (AMD EPYC)."]}